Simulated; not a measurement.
{"formula": "LiNpSeS", "space_group": "R3m", "property": "Bader charges", "method": {"name": "r²SCAN, with Bader's analysis of the density", "program": "our DFT code", "known_error": "In our tests on over 100 crystals, our DFT code's and VASP's mean charges of an element differed by 0.01 e in the median, and by about 0.3 e at most, in perchlorates, where our DFT code's match a calculation with all the electrons."}, "notes": ["A Bader charge is not an oxidation state: in a salt it's usually smaller, and in an alloy it also counts how the atoms share the space.", "Our own script averages the atoms' charges, and gives any maximum of the density on a bond between two like atoms of a non-metal or metalloid to those atoms.", "The values leave out spin–orbit coupling.", "The remaining notes are on the crystal's structure and ground state.", "A partly filled 5f shell has several states in r²SCAN, and a calculation can end in one that is up to 0.1 eV per atom above the lowest, with another gap and another ranking of the magnetic orders.", "The ground state's moments on neptunium are the spins alone, without the orbital moments that spin–orbit coupling brings. The real moments on neptunium, and their order, may be quite different, or they may vanish.", "r²SCAN puts the filled 5f levels of neptunium too high and the empty ones too low, so the real gap may be much wider than r²SCAN's.", "r²SCAN can choose the wrong magnetic order, or give one to a crystal that really has none."], "caution": "The crystal's structure or ground state is in some doubt; see the notes after the results.", "values": {"mean_charges_e": {"Li": 0.91, "Np": 1.82, "Se": -1.35, "S": -1.38}, "mean_basin_volumes_Å3": {"Li": 4.1, "Np": 21.3, "Se": 35.5, "S": 32.0}}, "structure": {"cell": {"a": 4.111, "c": 19.055}, "sites": [["Li", "3a", 0, 0, 0], ["Np", "3a", 0, 0, 0.497], ["Se", "3a", 0, 0, 0.2554], ["S", "3a", 0, 0, 0.7516]], "relaxed_in": "r²SCAN", "starting_structure": "a calculated one from the Alexandria database"}, "ground_state": {"method": "r²SCAN", "program": "our DFT code", "energy_above_hull_meV_per_atom": 32, "magnetic_order": "ferromagnetic"}, "notes_on_the_results": {"notes": ["The remaining notes are on the crystal's structure and ground state.", "A distortion to a lower symmetry strains the crystal by up to 0.3% and shifts atoms by up to 0.01 Å, which is averaged out in the structure that is given."]}, "run_times": {"this_property": ["Our DFT code, r²SCAN single point with Bader charges (4 atoms, 405 k-points, spin-polarised): 3.0 min on 4 vCPUs (Intel Xeon)."]}}